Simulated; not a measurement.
{"formula": "C4H14F4N2O2V", "space_group": "P-1", "property": "electric field gradients and quadrupole couplings", "method": {"name": "r²SCAN+rVV10", "program": "dft", "known_error": "In our tests on 74 crystals, none a known magnet or with a U, 83 quadrupole couplings lay typically 10% from the measured ones, but small ones can be far off, and in four salts with nearly degenerate d orbitals Fe's Mössbauer splittings were mostly 1.6 to 3 times too large."}, "notes": ["The gradients are for atoms at rest. Vzz is the tensor's principal value of largest size. A coupling is the size of eQVzz/h, for the isotope's tabulated quadrupole moment Q (Stone, IAEA, INDC(NDS)-0833, 2021). A site's number counts its element's sites in the structure's order.", "The gradients are those of the magnetic state, whose order, uneven filling of the orbitals or slight distortion can give a site a gradient or an asymmetry that the structure's symmetry forbids. Where it makes a site's atoms differ, the largest is given. An NQR line leaves out the hyperfine field of that order, which would split it.", "Our tests had no ²H, and no ¹⁴N in a molecule. Where water or a CH₃, NH₃ or NH₄ group turns, a measured coupling is an average, and can be far smaller.", "The remaining notes are on the crystal's structure and ground state.", "Without a U, the gap in r²SCAN+rVV10 of a compound with moments on an open d shell can be several times too narrow.", "r²SCAN+rVV10 can choose the wrong magnetic order, or give one to a crystal that really has none."], "caution": "Some of these results are doubtful; see the notes after them.", "structure": {"cell": {"a": 5.568, "b": 8.104, "c": 9.507, "alpha": 97.62, "beta": 99.17, "gamma": 103.74}, "sites": [["N", "2i", 0.0356, 0.2242, 0.4146], ["N", "2i", 0.072, 0.7467, 0.8853], ["H", "2i", 0.0177, 0.4688, 0.3719], ["H", "2i", 0.0495, 0.3711, 0.1109], ["H", "2i", 0.0572, 0.9932, 0.8482], ["H", "2i", 0.0875, 0.8937, 0.5832], ["H", "2i", 0.0795, 0.2845, 0.7955], ["H", "2i", 0.1416, 0.2762, 0.5174], ["H", "2i", 0.1811, 0.7986, 0.9894], ["H", "2i", 0.2086, 0.1243, 0.0923], ["H", "2i", 0.2441, 0.6466, 0.5636], ["H", "2i", 0.2718, 0.3891, 0.9371], ["H", "2i", 0.3094, 0.1044, 0.3566], ["H", "2i", 0.3534, 0.6339, 0.8268], ["H", "2i", 0.3506, 0.3234, 0.3304], ["H", "2i", 0.3836, 0.852, 0.8013], ["V", "2i", 0.4439, 0.7348, 0.2549], ["C", "2i", 0.0755, 0.1331, 0.1634], ["C", "2i", 0.1132, 0.6572, 0.6356], ["C", "2i", 0.2146, 0.1981, 0.3183], ["C", "2i", 0.2527, 0.725, 0.7895], ["O", "2i", 0.1966, 0.7352, 0.3252], ["O", "2i", 0.2316, 0.2846, 0.8645], ["F", "2i", 0.2821, 0.5417, 0.0939], ["F", "2i", 0.2982, 0.0815, 0.624], ["F", "2i", 0.4019, 0.8889, 0.1219], ["F", "2i", 0.4126, 0.4133, 0.6388]], "relaxed_in": "r²SCAN+rVV10", "starting_structure": "a measured one from the Crystallography Open Database"}, "values": {"sites": {"N1": {"Vzz_1e21_V_per_m2": -2.65, "asymmetry": 0.93, "isotope": "14N", "quadrupole_coupling_size_MHz": 1.31, "highest_NQR_line_MHz": 1.28}, "N2": {"Vzz_1e21_V_per_m2": -2.95, "asymmetry": 0.78, "isotope": "14N", "quadrupole_coupling_size_MHz": 1.46, "highest_NQR_line_MHz": 1.38}, "H1": {"Vzz_1e21_V_per_m2": 2.57, "asymmetry": 0.04, "isotope": "2H", "quadrupole_coupling_size_MHz": 0.177, "highest_NQR_line_MHz": 0.135}, "H2": {"Vzz_1e21_V_per_m2": 2.43, "asymmetry": 0.04, "isotope": "2H", "quadrupole_coupling_size_MHz": 0.168, "highest_NQR_line_MHz": 0.127}, "H3": {"Vzz_1e21_V_per_m2": 2.54, "asymmetry": 0.06, "isotope": "2H", "quadrupole_coupling_size_MHz": 0.175, "highest_NQR_line_MHz": 0.134}, "H4": {"Vzz_1e21_V_per_m2": 2.41, "asymmetry": 0.04, "isotope": "2H", "quadrupole_coupling_size_MHz": 0.166, "highest_NQR_line_MHz": 0.126}, "H5": {"Vzz_1e21_V_per_m2": 3.26, "asymmetry": 0.12, "isotope": "2H", "quadrupole_coupling_size_MHz": 0.225, "highest_NQR_line_MHz": 0.176}, "H6": {"Vzz_1e21_V_per_m2": 2.63, "asymmetry": 0.05, "isotope": "2H", "quadrupole_coupling_size_MHz": 0.182, "highest_NQR_line_MHz": 0.138}, "H7": {"Vzz_1e21_V_per_m2": 2.12, "asymmetry": 0.03, "isotope": "2H", "quadrupole_coupling_size_MHz": 0.147, "highest_NQR_line_MHz": 0.111}, "H8": {"Vzz_1e21_V_per_m2": 2.69, "asymmetry": 0.04, "isotope": "2H", "quadrupole_coupling_size_MHz": 0.186, "highest_NQR_line_MHz": 0.141}, "H9": {"Vzz_1e21_V_per_m2": 2.69, "asymmetry": 0.03, "isotope": "2H", "quadrupole_coupling_size_MHz": 0.186, "highest_NQR_line_MHz": 0.141}, "H10": {"Vzz_1e21_V_per_m2": 3.69, "asymmetry": 0.1, "isotope": "2H", "quadrupole_coupling_size_MHz": 0.255, "highest_NQR_line_MHz": 0.197}, "H11": {"Vzz_1e21_V_per_m2": 2.63, "asymmetry": 0.06, "isotope": "2H", "quadrupole_coupling_size_MHz": 0.182, "highest_NQR_line_MHz": 0.139}, "H12": {"Vzz_1e21_V_per_m2": 2.68, "asymmetry": 0.07, "isotope": "2H", "quadrupole_coupling_size_MHz": 0.185, "highest_NQR_line_MHz": 0.142}, "H13": {"Vzz_1e21_V_per_m2": 2.49, "asymmetry": 0.07, "isotope": "2H", "quadrupole_coupling_size_MHz": 0.172, "highest_NQR_line_MHz": 0.132}, "H14": {"Vzz_1e21_V_per_m2": 2.49, "asymmetry": 0.07, "isotope": "2H", "quadrupole_coupling_size_MHz": 0.172, "highest_NQR_line_MHz": 0.132}, "V": {"Vzz_1e21_V_per_m2": 5.82, "asymmetry": 0.4, "Vzz_axis": "towards a neighbouring O", "isotope": "51V", "quadrupole_coupling_size_MHz": 7.32, "highest_NQR_line_MHz": 1.54}, "C1": {"Vzz_1e21_V_per_m2": 3.63, "asymmetry": 0.35}, "C2": {"Vzz_1e21_V_per_m2": 3.61, "asymmetry": 0.33}, "C3": {"Vzz_1e21_V_per_m2": 3.6, "asymmetry": 0.37}, "C4": {"Vzz_1e21_V_per_m2": 3.61, "asymmetry": 0.36}, "O1": {"Vzz_1e21_V_per_m2": -1.87, "asymmetry": 0.43, "isotope": "17O", "quadrupole_coupling_size_MHz": 1.16, "highest_NQR_line_MHz": 0.337}, "O2": {"Vzz_1e21_V_per_m2": -13.0, "asymmetry": 0.84, "isotope": "17O", "quadrupole_coupling_size_MHz": 8.07, "highest_NQR_line_MHz": 2.19}, "F1": {"Vzz_1e21_V_per_m2": 7.36, "asymmetry": 0.36}, "F2": {"Vzz_1e21_V_per_m2": 8.58, "asymmetry": 0.23}, "F3": {"Vzz_1e21_V_per_m2": 6.36, "asymmetry": 0.45}, "F4": {"Vzz_1e21_V_per_m2": 6.52, "asymmetry": 0.29}}}, "ground_state": {"method": "r²SCAN+rVV10", "program": "dft", "energy_above_hull_meV_per_atom": 85, "magnetic_order": "ferromagnetic", "kind_of_order_is_decided_in_this_method": false}, "notes_on_the_results": {"notes": ["By Löwdin's projections, V's d orbitals hold 3.15 electrons, and dxy + dx²−y² − (dxz + dyz)/2 − dz² is +0.33, with z along the axis of Vzz. These counts move charge from anions to cations, so they compare only between sites with like neighbours, and to about 0.03 electron. A positive imbalance makes Vzz more positive, but uneven p orbitals, which aren't counted, often outweigh it.", "Where the asymmetry is near 1, Vzz's sign and axis say little.", "The remaining notes are on the crystal's structure and ground state.", "Its volume ends 6% smaller than in the measured structure from which it began. The calculation leaves out thermal and zero-point expansion.", "The magnetic order is undecided, since the lowest states are too close to rank with confidence."]}, "run_times": {"this_property": ["r²SCAN+rVV10 single point with electric field gradients (54 atoms, 112 k-points, spin-polarised): 85 s on 16 vCPUs (Intel Xeon).", "r²SCAN+rVV10 single point (54 atoms, 112 k-points, spin-polarised): 2.5 min on 16 vCPUs (Intel Xeon).", "Together these used 63 vCPU-minutes."]}}